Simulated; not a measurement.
{"formula": "Ta2RhCu", "space_group": "P4mm", "property": "plasma frequency and Fermi velocity", "method": {"name": "r²SCAN", "program": "The DFT code and BoltzTraP2 26.3.1", "known_error": "In our tests on 28 metals, its plasma frequencies missed the measured ones by 13% in the median and were mostly too high, most of all in the magnets Fe and FeSn, at 1.7 and 2.6 times the measured."}, "notes": ["BoltzTraP2 interpolated the bands from 726 irreducible k-points. The sums over the Fermi surface are at 300 K, without spin–orbit coupling. The plasma frequency is Drude's, unscreened. All electrons are taken to have one mean free path λ, which isn't calculated. Correlations that make electrons heavier are left out."], "structure": {"cell": {"a": 3.211, "c": 5.976}, "sites": [["Ta", "1a", 0, 0, 0], ["Ta", "1b", 0.5, 0.5, 0.2991], ["Rh", "1a", 0, 0, 0.5361], ["Cu", "1b", 0.5, 0.5, 0.7723]], "relaxed_in": "r²SCAN", "starting_structure": "a calculated one from the Alexandria database"}, "values": {"plasma_frequency_eV": 3.76, "rms_fermi_velocity_1e5_m_per_s": 3.79, "resistivity_times_mean_free_path_1e-16_ohm_m2": 14.0, "lowest_plasma_frequency_eV": 2.49, "highest_plasma_frequency_eV": 4.25, "resistivity_times_mean_free_path_along_best_axis_1e-16_ohm_m2": 10.9, "resistivity_times_mean_free_path_along_worst_axis_1e-16_ohm_m2": 32.5}, "ground_state": {"method": "r²SCAN", "program": "dft", "energy_above_hull_meV_per_atom": 67, "magnetic_order": "none"}, "notes_on_the_results": {"notes": ["The plasma frequency is 4.25 eV in the ab plane and 2.49 along c, with a root mean square of 3.76. On their own k-mesh, these sums have 0.58 states per eV and atom at the Fermi level.", "The resistivity times λ is 10.9 × 10⁻¹⁶ Ω m² in the ab plane and 32.5 along c, with a harmonic mean of 14.0."]}, "run_times": {"this_property": ["r²SCAN single point with band energies, 5 runs (4 atoms, 720 k-points): from 12 s (bands at 126 k-points) to 22 s (bands at 726 k-points) on 4 vCPUs (AMD EPYC), summing to 83 s.", "BoltzTraP2, band interpolation and Boltzmann transport, 3 runs (4 atoms, 4 bands): from 4 s (126 irreducible k-points) to 7 s (726 irreducible k-points) on 4 vCPUs (AMD EPYC), summing to 16 s.", "Together these used 6.6 vCPU-minutes."]}}